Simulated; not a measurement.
{"formula": "Zr2VFe3", "space_group": "P6_3/mmc", "property": "magnetic ground state among collinear orders", "method": {"name": "r²SCAN", "program": "dft", "known_error": "On metals of V to Ni other than oxides and halides in our tests, it told rightly whether a magnet has a net moment or is an antiferromagnet in 82 of 96, made strong magnets' net moments 14% too large on average, and gave moments to 13 of 22 that have no magnetic order. Its competing phases and elements may have used any of our builds. Put on one zero, their energies agreed within 0.13 meV per atom in nine of ten, but about one magnetic run in fifty ended in another state."}, "notes": ["The moments are spins alone, and a site's is that within a sphere whose radius is about 0.4 of its atom's shortest bond.", "The polarisation is averaged over about 0.1 eV.", "Moments that are too large can reverse the polarisation's sign, as they do in iron.", "r²SCAN puts the magnetic metals Cr, Fe and Co too low in energy beside many of their compounds, so one that has been made can seem unstable, most of all where that element is among its competing phases.", "In our tests r²SCAN made most magnetic metals' net moments too large, a few by over half. A weak moment can be several times too large, and even a large one may not be real."], "caution": "Some of these results are doubtful; see the notes after them.", "structure": {"cell": {"a": 5.091, "c": 8.216}, "sites": [["Zr", "4f", "1/3", "2/3", 0.0624], ["V", "2a", 0, 0, 0], ["Fe", "6h", 0.8299, 0.6598, 0.25]], "relaxed_in": "r²SCAN", "starting_structure": "a calculated one from the Alexandria database"}, "values": {"magnetic_order": "ferrimagnetic", "kind_of_order_is_decided_in_this_method": true, "net_moment_μB_per_formula_unit": 3.79, "magnetisation_T": 0.48, "site_moments_μB": {"Zr": -0.44, "V": -1.38, "Fe": 2.44}, "spin_polarisation_at_fermi_level_percent": 25, "list_of_orders": [{"order": "the ground state's order (spins opposed in none of the Fe–Fe pairs at 2.49 Å, all of the Fe–V pairs at 2.54 Å and none of the Fe–Fe pairs at 4.37 Å)", "energy_meV_per_magnetic_atom": 0}, {"order": "spins opposed in none of the Fe–Fe pairs at 2.49 Å and all at 4.37 Å (no moment on V)", "energy_meV_per_magnetic_atom": 31}, {"order": "spins opposed in 2/3 of the Fe–Fe pairs at 2.49 Å, all of the Fe–V pairs at 2.54 Å and none of the Fe–Fe pairs at 4.37 Å", "energy_meV_per_magnetic_atom": 66}]}, "ground_state": {"method": "r²SCAN", "program": "dft", "energy_above_hull_meV_per_atom": 15}, "notes_on_the_results": {"notes": ["By their coarse meshes of k-points, the list's energies can be several meV off.", "Another structure of this formula, one built by analogy with a form of Zr₂VCo₃, in space group R-3m, lies 10 meV per atom below the crystal.", "Spins are parallel out to 2.49 Å, and opposed in all of the Fe–V pairs at 2.54 Å and in none of the Fe–Fe pairs at 2.60 Å.", "No state is clearly lower than this one, of those found from 28 collinear starts. The list's distances and energies, per V or Fe atom, are from rougher runs with fewer k-points, on the structure relaxed from parallel spins. Some spins of a parallel start turned over by themselves, so there is no relaxed parallel state to compare with. The list leaves out further states, from +124 up."]}}